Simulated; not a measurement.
{"formula": "EuIrGe3", "space_group": "I4mm", "property": "the elastic constants, and the bulk, shear and Young's moduli", "method": {"name": "small strains, starting from the crystal as relaxed in r²SCAN", "program": "VASP 6.6.1", "run_in": "r²SCAN", "as_run": ["VASP strained the relaxed crystal, in r²SCAN."], "in_general": "The cell is strained slightly along each independent direction, its atoms are relaxed, and the elastic constants are read from the stresses, in the ground state's own method and magnetic order. The moduli are Hill's means for a dense polycrystal at 0 K. They say how a perfect crystal gives at first, and nothing of when it yields or breaks. Our DFT code, VASP or ABINIT gives the forces and stresses, and our own scripts fit the constants to them. Outside our DFT code they also relax the atoms, and they correct VASP's stress for its cutoff."}, "notes": ["VASP strained the relaxed crystal, in r²SCAN."], "values": {"bulk_modulus_in_GPa": null, "shear_modulus_in_GPa": null, "Young's_modulus_in_GPa": null}, "structure": {"cell": {"a": 4.431, "c": 10.037}, "sites": [["Eu", "2a", 0, 0, 0], ["Ir", "2a", 0, 0, 0.3458], ["Ge", "2a", 0, 0, 0.5833], ["Ge", "4b", 0, 0.5, 0.2418]], "relaxed_in": "r²SCAN", "starting_structure": "a calculated one from the Materials Project"}, "notes_on_the_results": {"notes": ["Stiffness: no result. A strained cell's calculation didn't finish."]}, "run_times": {"this_calculation": ["The learned potential PET-OMat, finite-difference Hessian to precondition DFT's relaxation, 7 runs (10 atoms): 12 to 14 s each on 4 vCPUs (AMD EPYC), summing to 88 s.", "VASP, r²SCAN relaxation in a fixed cell for the elastic constants, 4 runs (10 atoms, 11×11×11 k-mesh, spin-polarised, 3 steps): 1.9 to 3.1 h each on 32 vCPUs, summing to 11 h.", "VASP, r²SCAN relaxation in a fixed cell for the elastic constants, unfinished (10 atoms, 11×11×11 k-mesh, spin-polarised): 5.0 h on 32 vCPUs (AMD EPYC).", "Together these used 499 vCPU-hours."]}}